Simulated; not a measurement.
{"material": "amorphous SiO₂/largely crystalline HfO₂ with an oxide layer of 75% Ba and 25% Mg", "family": "dipole layers between amorphous silica and largely crystalline hafnia", "design": {"dopant": "Ba", "codopant": "Mg", "share": 25}, "added_cations_1e14_per_cm2": {"Ba": 5.44, "Mg": 1.81}, "method": "Learned potentials made this structure. NEP89 quenched the two films, and PET-MAD relaxed them, and then, with every mass set to 25 u, melted the middle of the stack at 5000 K, held it at 3200 K for 4.5 ps, cooled it to 1400 K in 9 ps and then to 100 K, and relaxed it. r²SCAN at 500 eV (PAW, Γ point, dipole correction) then relaxed it for up to 12 steps, towards 0.12 eV/Å. Atoms tagged 0 stayed where the potentials put them, and those tagged 2 moved as one body. The undoped stacks' and crystalline oxides' values were calculated beforehand in the DFT code, with the same PAW files. A threshold shift is the vacuum step of a blank, which is the same stack with a layer of HfO₂, less this stack's.", "check_against_measurements": "This method missed its check: for six elements, differences between mean shifts were 0.32 V off, where 0.25 was allowed and predicting no change gives 0.44. That supports a large change's direction, and not its size. The other quantities are unchecked. No measured shift was compared for Ba.", "limits": "There is no silicon channel, gate metal or fixed charge, and the layer was put at the interface by hand. The potentials have no explicit long-range electrostatics. PET-MAD's energies favour large dipoles more than r²SCAN's do, so it probably exaggerates differences between layers. The slab's free faces can set its gap. The melt's height is fixed by an assumed volume for each oxide, which the added thickness mostly repeats.", "note": "This is one small glass. Its step scatters from glass to glass by 0.6 to 1.2 V, depending on the layer, so only the mean of many is a prediction. A state's shares are as the DFT code divides it among the atoms, and another division would give other shares.", "zero_of_the_shifts": "The blank only adds HfO₂ to HfO₂, which should shift nothing, yet its vacuum step lies 0.26 ± 0.05 V from that of the stack with no layer, for an unknown cause. So the zero of these shifts is unsure by about that much, and those from the blank were mostly more negative than the measured ones.", "threshold_shift_of_all_cells_V": {"mean": -1.314, "standard_error": 0.082, "cells": 126, "mean_from_the_stack_with_no_layer": -1.048}, "r2SCAN": {"vacuum_step_hafnia_less_silica_eV": -0.453, "slab_gap_eV": 3.47, "highest_filled_state_shares": {"O": 0.93, "Si": 0.0, "Hf": 0.0, "Ba": 0.06, "Mg": 0.0}, "lowest_empty_state_shares": {"O": 0.39, "Si": 0.0, "Hf": 0.61, "Ba": 0.0, "Mg": 0.0}, "threshold_shift_V": -0.917, "largest_force_left_eV_per_angstrom": 0.109, "dopants": {"Ba": {"effective_coordination_number": 5.05, "oxygen_bond_angstrom": 2.697, "share_of_its_oxygens_on_Si": 0.65, "share_of_its_oxygens_on_Hf": 0.39}, "Mg": {"effective_coordination_number": 3.64, "oxygen_bond_angstrom": 1.95, "share_of_its_oxygens_on_Si": 0.62, "share_of_its_oxygens_on_Hf": 0.38}}, "Si_O_Si_bridges": 43, "oxygens_on_one_Si": 10, "O_O_bonds": 0}, "structure_from_the_learned_potentials": {"cell_angstrom": [10.5, 10.5, 29.0], "elements": "O O Si O O O O Si Si O O Si O O O Si O O Si Si Si O O Si O O O Si O O Si Si O O O O O Si Si O O O Si Si O O Si O O Si O O O O O O O O O Si O Si Si O O O O Si Si O O Si Hf O O O Hf Hf O O O Hf O Hf O Hf Hf O O Hf Hf O O O O Hf O O O O Hf Hf O Hf Hf O O O O O O O O O Hf Hf Hf Hf O O O O O Hf O O Hf O O O O Hf O O O Hf Hf O O O Hf O O O O Ba Ba O O Mg Mg O Ba Ba O Ba Ba O O O", "tags": "1000101110101100011011011111001100111011010100010001010111100101000010001122121211112122222221222112121221121122111212221221111111121222112212211111111111111111", "positions_angstrom": [[10.49, 3.283, 10.407], [0.514, 7.755, 7.861], [7.578, 5.099, 5.9], [5.448, 2.96, 7.254], [9.338, 8.92, 11.634], [6.96, 9.418, 5.683], [9.727, 7.076, 13.364], [10.28, 4.799, 10.916], [2.748, 0.472, 9.382], [1.35, 4.02, 5.315], [1.238, 5.17, 11.598], [0.034, 3.964, 6.3], [1.388, 1.251, 9.737], [4.583, 8.379, 10.636], [3.249, 5.728, 5.546], [6.077, 6.374, 8.153], [7.47, 6.648, 5.326], [9.982, 5.891, 9.696], [0.725, 1.96, 11.041], [3.808, 7.034, 6.31], [6.184, 2.938, 10.387], [6.55, 3.998, 11.508], [5.039, 7.69, 5.481], [6.179, 0.884, 12.632], [8.13, 5.721, 15.024], [9.958, 1.043, 11.558], [7.42, 2.431, 9.433], [5.032, 6.899, 11.032], [6.71, 7.757, 7.587], [0.316, 5.029, 7.491], [7.857, 0.907, 9.006], [4.078, 9.447, 11.781], [4.504, 6.445, 7.684], [2.979, 3.756, 7.387], [5.813, 1.864, 13.825], [3.364, 0.045, 10.82], [9.047, 4.933, 11.885], [4.164, 3.02, 8.211], [9.686, 6.125, 14.69], [1.702, 2.22, 12.269], [4.05, 3.232, 5.063], [1.962, 6.334, 9.355], [5.555, 2.891, 5.648], [0.007, 8.298, 12.618], [9.461, 0.794, 8.494], [3.743, 1.508, 8.619], [9.966, 0.881, 6.964], [7.831, 10.42, 10.265], [0.534, 10.145, 6.652], [2.902, 4.169, 5.796], [2.411, 9.718, 8.391], [6.048, 6.309, 9.798], [6.595, 4.036, 5.136], [5.705, 1.624, 11.228], [0.008, 2.388, 6.688], [0.3, 9.423, 13.691], [5.984, 6.728, 12.296], [3.594, 6.142, 11.334], [1.225, 7.739, 11.617], [0.559, 6.25, 8.502], [9.084, 4.483, 5.734], [8.796, 10.429, 11.556], [1.488, 8.949, 7.305], [4.849, 3.574, 9.604], [8.576, 0.774, 6.154], [6.12, 1.372, 5.472], [6.996, 5.216, 7.435], [7.029, 0.372, 6.409], [2.011, 6.456, 10.988], [2.605, 8.134, 6.42], [6.599, 0.377, 8.033], [6.583, 7.89, 5.962], [4.509, 0.029, 19.889], [7.981, 9.048, 20.174], [6.481, 5.554, 23.929], [1.562, 0.306, 22.123], [8.812, 3.917, 19.758], [2.673, 9.053, 22.405], [1.83, 4.115, 17.485], [9.339, 3.804, 21.924], [5.561, 1.699, 19.812], [3.896, 4.979, 16.919], [2.005, 7.59, 18.44], [9.582, 2.485, 17.232], [4.039, 2.056, 23.893], [1.456, 3.988, 15.534], [0.086, 0.303, 23.51], [4.092, 0.307, 21.929], [9.287, 2.056, 23.884], [2.676, 2.056, 22.414], [7.923, 5.553, 22.401], [9.286, 5.559, 23.88], [6.482, 9.049, 23.93], [2.767, 2.051, 20.321], [1.23, 2.054, 23.937], [5.338, 0.3, 23.514], [4.089, 3.803, 21.93], [3.591, 0.161, 18.157], [3.087, 3.132, 15.036], [6.808, 3.802, 22.122], [3.662, 7.16, 19.637], [5.336, 7.301, 23.507], [4.278, 6.653, 17.766], [5.337, 3.802, 23.515], [7.925, 2.053, 22.407], [10.285, 6.914, 15.944], [6.644, 9.687, 15.633], [1.559, 3.804, 22.124], [0.343, 2.23, 15.776], [9.269, 4.453, 17.819], [9.336, 7.303, 21.918], [6.809, 0.302, 22.12], [2.585, 5.443, 20.262], [4.017, 3.758, 18.586], [8.99, 0.23, 19.769], [0.084, 3.804, 23.513], [2.011, 3.631, 19.46], [2.673, 5.556, 22.407], [1.229, 5.556, 23.931], [9.341, 0.308, 21.922], [0.078, 2.91, 19.243], [4.087, 7.301, 21.923], [6.482, 2.05, 23.933], [6.889, 7.237, 19.621], [0.264, 10.269, 19.218], [1.469, 9.333, 16.48], [1.884, 9.581, 18.383], [8.657, 0.817, 17.836], [5.34, 8.642, 19.602], [7.327, 6.777, 17.784], [5.412, 5.865, 20.044], [0.084, 7.303, 23.505], [2.906, 9.112, 20.282], [1.556, 7.304, 22.113], [4.039, 9.052, 23.88], [7.923, 9.053, 22.399], [7.484, 4.986, 16.84], [8.133, 5.698, 20.345], [6.807, 7.303, 22.112], [1.231, 9.051, 23.93], [5.384, 3.694, 19.98], [9.288, 9.054, 23.875], [4.037, 5.556, 23.885], [2.569, 5.817, 15.617], [6.961, 3.881, 18.751], [8.482, 3.084, 13.583], [2.122, 0.391, 14.412], [5.469, 9.955, 12.5], [10.478, 4.736, 14.39], [1.57, 7.319, 16.508], [7.4, 5.712, 11.448], [3.296, 8.933, 13.056], [5.409, 7.898, 14.712], [9.094, 9.289, 15.902], [7.802, 0.522, 12.734], [5.903, 1.341, 16.514], [3.907, 3.623, 12.69], [8.207, 2.061, 20.338], [8.02, 2.991, 16.126], [5.642, 4.671, 16.098]]}, "structure_after_r2SCAN": {"cell_angstrom": [10.5, 10.5, 29.0], "elements": "O O Si O O O O Si Si O O Si O O O Si O O Si Si Si O O Si O O O Si O O Si Si O O O O O Si Si O O O Si Si O O Si O O Si O O O O O O O O O Si O Si Si O O O O Si Si O O Si Hf O O O Hf Hf O O O Hf O Hf O Hf Hf O O Hf Hf O O O O Hf O O O O Hf Hf O Hf Hf O O O O O O O O O Hf Hf Hf Hf O O O O O Hf O O Hf O O O O Hf O O O Hf Hf O O O Hf O O O O Ba Ba O O Mg Mg O Ba Ba O Ba Ba O O O", "tags": "1000101110101100011011011111001100111011010100010001010111100101000010001122121211112122222221222112121221121122111212221221111111121222112212211111111111111111", "positions_angstrom": [[10.526, 3.294, 10.336], [0.514, 7.755, 7.861], [7.578, 5.099, 5.9], [5.448, 2.96, 7.254], [9.429, 8.908, 11.508], [6.96, 9.418, 5.683], [9.824, 7.042, 13.218], [10.286, 4.796, 10.879], [2.76, 0.462, 9.382], [1.35, 4.02, 5.315], [1.232, 5.178, 11.56], [0.034, 3.964, 6.3], [1.394, 1.234, 9.712], [4.523, 8.31, 10.581], [3.249, 5.728, 5.546], [6.077, 6.374, 8.153], [7.47, 6.648, 5.326], [9.983, 5.911, 9.685], [0.732, 1.97, 10.997], [3.808, 7.034, 6.31], [6.206, 2.921, 10.368], [6.552, 3.974, 11.5], [5.039, 7.69, 5.481], [6.219, 0.8, 12.567], [8.234, 5.637, 14.83], [9.946, 1.07, 11.496], [7.447, 2.439, 9.406], [5.029, 6.857, 11.012], [6.71, 7.757, 7.587], [0.316, 5.029, 7.491], [7.862, 0.904, 9.0], [4.102, 9.395, 11.743], [4.504, 6.445, 7.684], [2.979, 3.756, 7.387], [5.807, 1.753, 13.763], [3.373, 0.02, 10.815], [9.048, 4.876, 11.842], [4.164, 3.02, 8.211], [9.791, 6.042, 14.509], [1.707, 2.226, 12.225], [4.05, 3.232, 5.063], [1.983, 6.298, 9.311], [5.555, 2.891, 5.648], [0.084, 8.301, 12.52], [9.461, 0.794, 8.494], [3.743, 1.508, 8.619], [9.966, 0.881, 6.964], [7.842, 10.398, 10.235], [0.534, 10.145, 6.652], [2.902, 4.169, 5.796], [2.411, 9.718, 8.391], [6.051, 6.279, 9.788], [6.595, 4.036, 5.136], [5.761, 1.58, 11.174], [0.008, 2.388, 6.688], [0.324, 9.433, 13.595], [5.965, 6.73, 12.291], [3.615, 6.06, 11.293], [1.324, 7.758, 11.54], [0.559, 6.25, 8.502], [9.084, 4.483, 5.734], [8.838, 10.398, 11.505], [1.488, 8.949, 7.305], [4.858, 3.56, 9.601], [8.576, 0.774, 6.154], [6.12, 1.372, 5.472], [6.996, 5.216, 7.435], [7.029, 0.372, 6.409], [2.048, 6.428, 10.944], [2.605, 8.134, 6.42], [6.599, 0.377, 8.033], [6.583, 7.89, 5.962], [4.643, -0.05, 19.686], [8.122, 8.96, 19.971], [6.627, 5.472, 23.731], [1.708, 0.224, 21.925], [8.942, 3.849, 19.566], [2.819, 8.971, 22.207], [1.938, 4.14, 17.343], [9.485, 3.722, 21.726], [5.686, 1.621, 19.605], [4.013, 4.887, 16.727], [2.159, 7.504, 18.251], [9.675, 2.387, 17.076], [4.185, 1.974, 23.695], [1.54, 3.966, 15.41], [0.233, 0.22, 23.312], [4.238, 0.225, 21.731], [9.434, 1.974, 23.686], [2.822, 1.974, 22.216], [8.069, 5.471, 22.203], [9.432, 5.476, 23.682], [6.629, 8.967, 23.731], [2.905, 1.966, 20.114], [1.376, 1.972, 23.739], [5.484, 0.218, 23.316], [4.236, 3.721, 21.732], [3.72, 0.069, 17.947], [3.193, 3.088, 15.01], [6.955, 3.719, 21.924], [3.812, 7.081, 19.439], [5.482, 7.219, 23.309], [4.433, 6.565, 17.554], [5.483, 3.72, 23.317], [8.071, 1.971, 22.209], [10.397, 6.786, 15.786], [6.68, 9.62, 15.563], [1.706, 3.722, 21.926], [0.447, 2.194, 15.633], [9.388, 4.378, 17.621], [9.483, 7.22, 21.72], [6.955, 0.22, 21.922], [2.736, 5.365, 20.07], [4.145, 3.671, 18.393], [9.121, 0.148, 19.591], [0.23, 3.722, 23.314], [2.139, 3.56, 19.288], [2.819, 5.473, 22.209], [1.375, 5.474, 23.733], [9.487, 0.225, 21.724], [0.212, 2.827, 19.035], [4.233, 7.219, 21.725], [6.628, 1.968, 23.735], [7.037, 7.166, 19.426], [0.392, 10.177, 19.055], [1.549, 9.247, 16.324], [2.011, 9.493, 18.214], [8.77, 0.706, 17.654], [5.476, 8.559, 19.406], [7.487, 6.732, 17.577], [5.552, 5.791, 19.833], [0.23, 7.221, 23.306], [3.043, 9.04, 20.086], [1.702, 7.222, 21.914], [4.185, 8.97, 23.682], [8.069, 8.97, 22.201], [7.605, 4.916, 16.661], [8.271, 5.627, 20.145], [6.953, 7.221, 21.914], [1.377, 8.968, 23.731], [5.499, 3.625, 19.798], [9.434, 8.972, 23.677], [4.184, 5.474, 23.687], [2.696, 5.77, 15.413], [7.091, 3.814, 18.576], [8.603, 2.964, 13.483], [2.177, 0.374, 14.364], [5.54, 9.867, 12.368], [10.586, 4.662, 14.19], [1.672, 7.237, 16.336], [7.397, 5.692, 11.521], [3.361, 8.906, 13.052], [5.358, 7.849, 14.759], [9.092, 9.118, 15.849], [7.841, 0.441, 12.697], [5.976, 1.323, 16.419], [3.981, 3.562, 12.661], [8.35, 1.986, 20.137], [8.118, 2.908, 15.975], [5.766, 4.578, 15.926]]}, "run_times": ["melt and quench of 2 cells with the learned potential PET-MAD, 64 runs (160 atoms): 1,938 to 5,224 s each on 4 vCPUs (AMD EPYC, Intel Xeon).", "r²SCAN relaxation, 127 runs (160 atoms): 118 to 1,087 s each on 16 vCPUs (AMD EPYC, Intel Xeon).", "HSE06 single point, 4 runs (160 atoms): 480 to 941 s each on 16 vCPUs (AMD EPYC, Intel Xeon)."]}